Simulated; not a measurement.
{"formula": "La5Pb3Sb", "space_group": "P6_3/mcm", "property": "Bader charges", "method": {"name": "r²SCAN, with Bader's analysis of the density", "program": "our DFT code", "known_error": "In our tests on over 100 crystals, our DFT code's and VASP's mean charges of an element differed by 0.01 e in the median, and by about 0.3 e at most, in perchlorates, where our DFT code's match a calculation with all the electrons."}, "notes": ["Sites are numbered by element in the order of the structure's list, and are given only where an element's atoms differ by 0.05 e or more.", "A Bader charge is not an oxidation state: in a salt it's usually smaller, and in an alloy it also counts how the atoms share the space.", "Our own script averages the atoms' charges, and gives any maximum of the density on a bond between two like atoms of a non-metal or metalloid to those atoms.", "Electrons between the atoms, as in an electride, count as an atom's unless the density has a maximum there.", "The values leave out spin–orbit coupling."], "structure": {"cell": {"a": 9.843, "c": 7.365}, "sites": [["La", "4d", "1/3", "2/3", 0], ["La", "6g", 0.257, 0, 0.25], ["Pb", "6g", 0.6052, 0, 0.25], ["Sb", "2b", 0, 0, 0]], "relaxed_in": "r²SCAN", "starting_structure": "a calculated one from the Materials Project"}, "values": {"mean_charges_e": {"La": 1.35, "Pb": -1.77, "Sb": -1.43}, "charges_of_unlike_sites_e": {"La1": 1.24, "La2": 1.42}, "mean_basin_volumes_Å3": {"La": 26.8, "Pb": 46.4, "Sb": 35.6}}, "ground_state": {"method": "r²SCAN", "program": "our DFT code", "energy_above_hull_meV_per_atom": 76, "magnetic_order": "none"}, "run_times": {"this_property": ["Our DFT code, r²SCAN single point with Bader charges (18 atoms, 175 k-points): 18 s on 16 vCPUs (AMD EPYC)."]}}